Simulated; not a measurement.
{"formula": "AuO", "space_group": "C2/c", "property": "surface energy and work function", "of": {"face": "(1 1 -1)", "terminations": ["O, with 3 Au at 0.42 Å beneath it as cut", "O, with Au at 0.18 Å beneath it as cut"]}, "method": {"name": "r²SCAN on a slab", "program": "dft", "known_error": "In our r²SCAN tests, work functions were 0.2 eV too low on average and up to 0.7 (37 faces of 16 crystals), and five elements' mean surface energies within 21% of measurement; compounds' are untested."}, "notes": ["The surface stress is rough: in our test on one face of a metal, it went from 0.8 to 1.9 N/m with the mesh and the thickness.", "The cut breaks 4.9 Au–O (2.02 Å) and 2.5 Au–Au (2.80 Å) bonds per nm², for the two new faces together.", "The slab's two sides differ, so its energy and stress are their means, and any pair of numbers is in the order of the terminations.", "The slab is bare and stoichiometric. A learned potential (PET-OMat) chose its cut and starting positions, from which r²SCAN relaxed it, with its middle held. A reconstruction may have been missed, and no other thickness was tried.", "The values leave out spin–orbit coupling."], "caution": "The crystal's structure or ground state is in some doubt; see the notes after the results.", "values": {"mean_surface_energy_J_per_m2": 0.77, "work_function_eV": [5.72, 6.62], "mean_tensile_surface_stress_averaged_over_directions_N_per_m": 1.2, "outer_atoms_move_out_from_slab_middle_A": [{"O": 0.08}, {"O": -0.19}]}, "structure": {"cell": {"a": 13.022, "b": 3.833, "c": 5.607, "beta": 113.69}, "sites": [["Au", "4a", 0, 0, 0], ["Au", "4c", 0.25, 0.25, 0], ["O", "8f", 0.1661, 0.0949, 0.627]], "relaxed_in": "r²SCAN", "starting_structure": "a calculated one from the Open Quantum Materials Database", "slab": {"atoms": 32, "thickness_A": 12.7, "surface_cell": {"a": 6.79, "b": 6.94, "gamma": 120.7}}}, "ground_state": {"method": "r²SCAN", "program": "dft", "energy_above_hull_meV_per_atom": 4, "magnetic_order": "none"}, "notes_on_the_results": {"notes": ["The remaining notes are on the crystal's structure and ground state.", "The ground state's bands, in r²SCAN, touch or overlap only slightly, and that functional can close a real gap."]}, "run_times": {"this_property": ["The learned potential PET-OMat, first guess at the structure, which DFT may not use (8 atoms): 9 s on 4 vCPUs (AMD EPYC).", "The learned potential PET-OMat, screening and relaxations of candidate slabs, 4 runs (at most 112 atoms): from 68 s (1 face) to 6.5 min (12 faces) on 16 vCPUs, summing to 12 min.", "r²SCAN relaxation in a fixed cell, 3 runs (cell with vacuum): from 87 s (48 atoms, 35 k-points, 6 steps) to 2.4 min (48 atoms, 30 k-points, 7 steps) on 16 vCPUs (AMD EPYC), summing to 5.5 min.", "r²SCAN single point, 6 runs: from 17 s (8 atoms, 1,344 k-points) to 2.1 min (48 atoms, 64 k-points, cell with vacuum) on 16 vCPUs, summing to 6.9 min.", "Together these used 6.5 vCPU-hours.", "These runs were for 3 cuts of its faces together."]}}